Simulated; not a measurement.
{"formula": "SrCu2O2", "space_group": "I4_1/amd", "property": "relaxed structure and ground state", "method": {"name": "PBEsol", "program": "dft", "in_general": "The crystal is relaxed with density functional theory in a plane-wave PAW code, using PBEsol, a GGA functional, with spin. DFT starts from a learned potential's guess (PET-MAD or PET-OMat) where that lies near the starting structure, and from the starting structure too where the guess goes far. A few collinear magnetic orders are tried wherever a moment survives, and the relaxation keeps the starting symmetry unless such an order lowers it. All this is at 0 K, for perfectly ordered crystals, without zero-point energy, spin–orbit coupling, a Hubbard U or long-range dispersion forces."}, "structure": {"origin_choice": 2, "cell": {"a": 5.418, "c": 9.736}, "sites": [["Sr", "4a", 0, 0.75, 0.125], ["Cu", "8d", 0, 0, 0.5], ["O", "8e", 0, 0.25, 0.1241]], "relaxed_in": "PBEsol", "starting_structure": "a calculated one from the Materials Project", "before_relaxation": {"space_group": "I4_1/amd", "origin_choice": 2, "cell": {"a": 5.451, "c": 9.829}, "sites": [["Sr", "4a", 0, 0.75, 0.125], ["Cu", "8d", 0, 0, 0.5], ["O", "8e", 0, 0.25, 0.1248]]}}, "values": {"volume_Å3_per_atom": 14.29, "density_g_per_cm3": 5.73, "formation_energy_eV_per_atom": -1.399, "band_gap_eV": 1.73, "least_direct_gap_eV": 1.73, "magnetic_order": "none"}, "notes_on_the_results": {"notes": ["Relaxed SrCu₂O₂: space group I4_1/amd, 10 atoms in the primitive cell, 14.29 Å³ per atom, 5.73 g/cm³", "Neighbours: Sr has 6 O (2 at 2.43 and 4 at 2.71 Å) [SrO₆ octahedron, uneven bonds]. Cu has 2 O at 1.83 Å (180° apart) and 2 Cu at 2.71 Å. O has 2 Cu at 1.83 Å (96° apart) and 3 Sr (1 at 2.43 and 2 at 2.71 Å). The shortest Sr–Cu distance is 3.26 Å and Sr–Sr 3.64 Å.", "Formation energy: −1.399 eV per atom, from fcc Sr (space group Fm-3m), fcc Cu (space group Fm-3m) and O₂ molecules.", "Magnetism: no moments survive from a start with parallel spins.", "Band gap (PBEsol): 1.73 eV, direct, at Γ."]}, "run_times": {"this_calculation": ["PBEsol single point, 2 runs (10 atoms): 5 s (75 k-points, spin-polarised) and 8 s (245 k-points) on 4 vCPUs (AMD EPYC).", "PBEsol relaxation (10 atoms, 75 k-points, 6 steps): 7 s on 4 vCPUs (AMD EPYC).", "PBEsol single point with band energies, 2 runs (10 atoms, 75 k-points): 4 s (bands at 3 k-points) and 9 s (bands at 61 k-points) on 4 vCPUs (AMD EPYC).", "Together these used 2.2 vCPU-minutes."]}}